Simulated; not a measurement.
{"what": "The passage of one Re atom through monolayer 1H-WSe₂ with a vacancy of one W and all its six Se neighbours.", "series": ["Metals through monolayer 1H-WSe₂ with a vacancy of one W and all its six Se neighbours (the metal changes)", "Re through openings in monolayer 1H-WSe₂ (the opening changes)"], "method": "Plane-wave PAW DFT in our DFT code, with a smooth cutoff about 450 eV, Gaussian smearing of 0.01 eV, a dipole correction and a search for lower electronic states at each minimum and top. Structures, and every value that names no other method, are from r²SCAN+rVV10 on Γ alone, at its own lattice constant. The values of HSE06+rVV10, rev-vdW-DF2, RPBE are single points at those structures, and not their own minima or saddles. HSE06's rVV10 has our DFT code's own fitted damping. RPBE has no dispersion. Each value under energies includes the change that r²SCAN+rVV10 gave on a Γ-centred 3×3 k-mesh. The periodic cell is neutral, with one guest, and the sheet free-standing, with no substrate, metal film or field. Energies are static, with no zero-point or thermal terms, and with collinear spin and no spin–orbit coupling.", "search": "The learned potential PET-MAD-S 1.6 proposed the structures: it dropped the atom on up to ten spots of each face (or of one, where they're alike) and put it at 16 random places in the sheet, all within 3.9 Å of the defect's middle. The minima and tops given here were then relaxed in r²SCAN+rVV10, with every atom free and the cell fixed, the tops by a climbing elastic band. The atom was also dropped into the widest channel, and straight over the potential's best landing, in r²SCAN+rVV10 itself. The path is the lowest over all those hops, which may be joined through copies by symmetry. Hops that looked far lower than the highest weren't climbed. No path was tried on which the atom stays behind in place of one of the sheet's, so a lower route may exist.", "lab_check": "The barriers are unchecked, as we found no measured one for a metal's passage through a known opening. Against related measurements, mostly on supported sheets or bulk crystals, r²SCAN+rVV10 missed two of our marks. Taking a top under the free atom's energy plus 0.3 eV as passable, it gave 4 of 5 reported outcomes (3 of them inferred with DFT's help), but not the only one that was blocked, Au at bilayer silica. For K on graphene it gave a binding 46% (0.46 eV) stronger, and a height just over 7% lower, than those on graphite, against marks of 25% and 7%. It met our marks on 6 bond lengths in graphene's holes (1.2% off on average; 4 are EXAFS fits of N-doped carbon powders) and on adatoms' sites and magnetism (5 of 6 right, but not Co's site).", "known_errors": "The search can miss a lower path or minimum. A second one, with other random starts and twice the effort, moved 5 of 58 random cases' barriers by over 0.1 eV: one down by 0.4 eV (53%), and four up by 8 to 14%. Another learned potential led DFT to a barrier over 0.1 eV lower in 2 of 27 (by 4 to 5%), and to such a deeper minimum in 1 of 28 (by 7% of its binding). Cells about twice as large moved 10 barriers by 0.05 eV on average (1.5% of their mean, but 45% of the smallest), and their binding energies by up to 7%, though the cases that depend most on the k-mesh weren't among them. In 4 cases VASP, on the same structures, differed by up to 0.02 eV in the barrier (at most 8%) and up to 0.13 eV in the binding energy (29% of that one).", "definitions": "A minimum counts if the guest has pulled none of the sheet's atoms from its place and lies within 4.7 Å of the defect's axis, or else only where no other was found. A landing is the lowest such one that an atom dropped from that side relaxed into, which can lie within the sheet, or at which the proposed paths stopped at over 2.2 Å from the middle on that side, if the way from there has the same top. A barrier is the path's top over that landing, so it leaves out the energy to get away again afterwards. The binding energy is the free atom's and the empty sheet's, less that of the deepest minimum that counts, which needn't lie on the path. A height is over the sheet's middle plane, as that lies about the atom. The solid metal is hcp Re.", "empty_sheet": {"cell": "W26Se48", "unstrained_lattice_constant_A": 3.299, "faces_are_alike": true, "widest_straight_channel_radius_to_the_nuclei_A": 3.27, "cell_moment_muB": {"r²SCAN+rVV10": 0.0, "HSE06+rVV10": 0.0, "rev-vdW-DF2": 0.0, "RPBE": 0.0}, "highest_filled_and_lowest_empty_level_from_the_upper_vacuum_eV": {"r²SCAN+rVV10": [-5.24, -4.92], "HSE06+rVV10": [-5.53, -4.79]}, "about": "This is the lowest form that was found from starts near the plain cut. One whose atoms have hopped to other sites could be lower.", "largest_move_as_the_opening_relaxed_A": 0.46}, "free_atom_moment_muB": {"r²SCAN+rVV10": 5.0, "HSE06+rVV10": 5.0, "rev-vdW-DF2": 5.0, "RPBE": 5.0}, "outcome": "From above the atom relaxes as far as it does from below, so no barrier was found on the way in. What holds it back is the depth of its minimum.", "energies": {"barrier_from_above_eV": {"r²SCAN+rVV10": 0.0}, "binding_energy_eV": {"r²SCAN+rVV10": 7.73, "HSE06+rVV10": 7.3, "rev-vdW-DF2": 7.92, "RPBE": 7.17}, "deepest_minimum_over_the_solid_metal_eV": {"r²SCAN+rVV10": 0.23}}, "agreement": {"binding_energy": "The 4 functionals span 0.75 eV (10% of r²SCAN+rVV10's value), and agree on the sign."}, "landing_from_above": {"height_A": 0.0, "nearest_neighbours_A": {"W": [2.94, 2.94, 2.94, 2.94, 2.94, 2.94]}, "guest_hirshfeld_moment_muB": 1.98, "guest_bader_charge_e": -0.12, "largest_move_of_a_sheet_atom_A": 0.39, "cell_moment_muB": {"r²SCAN+rVV10": 1.0, "HSE06+rVV10": 1.0, "rev-vdW-DF2": 1.0, "RPBE": 1.0}, "highest_filled_and_lowest_empty_level_from_the_upper_vacuum_eV": {"r²SCAN+rVV10": [-5.4, -4.82], "HSE06+rVV10": [-5.63, -4.78]}}, "structures": {"about": "Cartesian positions in Å, from r²SCAN+rVV10, of the guest and of 24 of the sheet's atoms about its way.", "cell": [[14.846, 8.572, 0.0], [-14.846, 8.572, 0.0], [0.0, 0.0, 17.0]], "empty": ["W 3.24 -0.38 0.00", "Se 4.90 -1.01 1.70", "Se 4.90 -1.01 -1.70", "Se -2.94 1.70 1.58", "Se -2.94 1.70 -1.58", "W -1.34 2.98 0.00", "Se -1.60 4.74 1.70", "Se -1.60 4.74 -1.70", "W 1.35 2.98 0.00", "Se 2.91 1.67 1.58", "Se 2.91 1.67 -1.58", "Se 1.60 4.74 1.71", "Se 1.60 4.74 -1.71", "W -1.91 -2.66 0.00", "Se 0.01 -3.35 1.58", "Se 0.01 -3.35 -1.58", "W 1.95 -2.62 0.00", "Se 3.32 -3.74 1.70", "Se 3.32 -3.74 -1.70", "Se -3.31 -3.75 1.71", "Se -3.31 -3.75 -1.71", "Se -4.90 -0.99 1.70", "Se -4.90 -0.99 -1.70", "W -3.25 -0.33 0.00"], "landing_from_above": ["Re 0.00 0.00 0.00", "W 2.94 -0.13 0.00", "Se 4.75 -0.90 1.64", "Se 4.75 -0.91 -1.64", "Se -3.02 1.74 1.67", "Se -3.02 1.74 -1.67", "W -1.35 2.61 0.00", "Se -1.59 4.57 1.64", "Se -1.59 4.57 -1.64", "W 1.35 2.61 0.00", "Se 3.02 1.74 1.66", "Se 3.02 1.74 -1.67", "Se 1.59 4.57 1.64", "Se 1.59 4.57 -1.64", "W -1.58 -2.48 0.00", "Se 0.00 -3.49 1.67", "Se 0.00 -3.49 -1.67", "W 1.58 -2.48 0.00", "Se 3.16 -3.66 1.64", "Se 3.16 -3.66 -1.64", "Se -3.16 -3.66 1.64", "Se -3.16 -3.66 -1.64", "Se -4.75 -0.90 1.64", "Se -4.75 -0.90 -1.64", "W -2.94 -0.13 0.00"]}, "run_times": ["relaxation with r²SCAN+rVV10 in our DFT code (3 atoms): 8 s on 8 vCPUs (AMD EPYC).", "starting structures, relaxed by the learned potential PET-MAD-S 1.6 (74 atoms): 56 s on 4 vCPUs (AMD EPYC).", "r²SCAN+rVV10 relaxations in our DFT code, with searches for lower electronic states, 23 runs (74 to 75 atoms): 377 to 1,868 s each on 16 vCPUs (AMD EPYC).", "a search for resting places and paths, by the learned potential PET-MAD-S 1.6 (75 atoms): 232 s on 8 vCPUs (AMD EPYC).", "single points in our DFT code, with searches for lower electronic states, by r²SCAN+rVV10, rev-vdW-DF2, RPBE, 3 runs (1 to 75 atoms): 41 to 791 s each on 16 vCPUs (AMD EPYC).", "HSE06+rVV10 single point in our DFT code, started from r²SCAN+rVV10's, with searches for lower electronic states (75 atoms): 40 s on one H100.", "HSE06+rVV10 single point in our DFT code, started from r²SCAN+rVV10's, with searches for lower electronic states, 2 runs (1 to 74 atoms): 19 to 120 s each on one H200.", "r²SCAN+rVV10 relaxation of the solid metal in our DFT code (2 atoms): 11 s on 8 vCPUs (AMD EPYC)."]}